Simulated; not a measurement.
{"formula": "C14H13N3O2", "space_group": "P-1", "property": "electric field gradients and quadrupole couplings", "method": {"name": "r²SCAN+rVV10", "program": "dft", "known_error": "In our tests on 74 crystals, 83 quadrupole couplings of various elements lay typically 10% from the measured ones, and within 25% four times in five, though small ones can be far off."}, "notes": ["The gradients are for atoms at rest. Vzz is the tensor's principal value of largest size. A coupling is the size of eQVzz/h, for the isotope's tabulated quadrupole moment Q (Stone, IAEA, INDC(NDS)-0833, 2021). A site's number counts its element's sites in the structure's order.", "Our tests had no ²H, and no ¹⁴N in a molecule. Where water or a CH₃, NH₃ or NH₄ group turns, a measured coupling is an average, and can be far smaller.", "The remaining notes are on the crystal's structure and ground state.", "In a crystal of molecules, the gap in r²SCAN+rVV10 was typically 35 to 45% narrower than by G₀W₀ in our tests."], "structure": {"cell": {"a": 7.486, "b": 8.282, "c": 10.957, "alpha": 80.03, "beta": 71.29, "gamma": 70.56}, "sites": [["C", "2i", 0.0216, 0.2002, 0.2129], ["C", "2i", 0.0803, 0.3078, 0.4134], ["C", "2i", 0.0927, 0.7329, 0.5667], ["C", "2i", 0.1228, 0.7887, 0.6688], ["C", "2i", 0.1327, 0.7646, 0.2275], ["C", "2i", 0.2172, 0.2902, 0.2917], ["C", "2i", 0.2491, 0.7123, 0.0931], ["C", "2i", 0.332, 0.1665, 0.8749], ["C", "2i", 0.3356, 0.3172, 0.7965], ["C", "2i", 0.3736, 0.8497, 0.8905], ["C", "2i", 0.3785, 0.0163, 0.8152], ["C", "2i", 0.3836, 0.3123, 0.6635], ["C", "2i", 0.4066, 0.331, 0.2719], ["C", "2i", 0.4305, 0.1554, 0.6133], ["H", "2i", 0.0029, 0.1573, 0.1307], ["H", "2i", -0.0159, 0.848, 0.2301], ["H", "2i", 0.1129, 0.3513, 0.4892], ["H", "2i", 0.1206, 0.6503, 0.292], ["H", "2i", 0.2033, 0.7194, 0.4736], ["H", "2i", 0.1774, 0.647, 0.0532], ["H", "2i", 0.2067, 0.8321, 0.263], ["H", "2i", 0.2551, 0.8222, 0.6579], ["H", "2i", 0.2987, 0.1652, 0.9789], ["H", "2i", 0.3037, 0.4372, 0.8378], ["H", "2i", 0.3985, 0.6286, 0.0878], ["H", "2i", 0.3879, 0.4267, 0.5995], ["H", "2i", 0.4696, 0.1469, 0.5097], ["O", "2i", 0.2628, 0.8685, 0.012], ["O", "2i", 0.4219, 0.4081, 0.3521], ["N", "2i", 0.1891, 0.2377, 0.1925], ["N", "2i", 0.4287, 0.0098, 0.6871], ["N", "2i", 0.4529, 0.7023, 0.8448]], "relaxed_in": "r²SCAN+rVV10", "starting_structure": "a measured one from the Crystallography Open Database"}, "values": {"sites": {"C1": {"Vzz_1e21_V_per_m2": 2.97, "asymmetry": 0.58}, "C2": {"Vzz_1e21_V_per_m2": 3.27, "asymmetry": 0.08}, "C3": {"Vzz_1e21_V_per_m2": 3.82, "asymmetry": 0.05}, "C4": {"Vzz_1e21_V_per_m2": 3.52, "asymmetry": 0.06}, "C5": {"Vzz_1e21_V_per_m2": 0.71, "asymmetry": 0.11}, "C6": {"Vzz_1e21_V_per_m2": 2.35, "asymmetry": 0.51}, "C7": {"Vzz_1e21_V_per_m2": 5.09, "asymmetry": 0.1}, "C8": {"Vzz_1e21_V_per_m2": 3.4, "asymmetry": 0.2}, "C9": {"Vzz_1e21_V_per_m2": 3.9, "asymmetry": 0.05}, "C10": {"Vzz_1e21_V_per_m2": -2.84, "asymmetry": 0.79}, "C11": {"Vzz_1e21_V_per_m2": 2.04, "asymmetry": 0.62}, "C12": {"Vzz_1e21_V_per_m2": 3.68, "asymmetry": 0.06}, "C13": {"Vzz_1e21_V_per_m2": 3.96, "asymmetry": 0.39}, "C14": {"Vzz_1e21_V_per_m2": 3.23, "asymmetry": 0.68}, "H1": {"Vzz_1e21_V_per_m2": 2.78, "asymmetry": 0.08, "isotope": "2H", "quadrupole_coupling_size_MHz": 0.192, "highest_NQR_line_MHz": 0.148}, "H2": {"Vzz_1e21_V_per_m2": 2.83, "asymmetry": 0.02, "isotope": "2H", "quadrupole_coupling_size_MHz": 0.195, "highest_NQR_line_MHz": 0.148}, "H3": {"Vzz_1e21_V_per_m2": 2.87, "asymmetry": 0.03, "isotope": "2H", "quadrupole_coupling_size_MHz": 0.198, "highest_NQR_line_MHz": 0.151}, "H4": {"Vzz_1e21_V_per_m2": 2.82, "asymmetry": 0.04, "isotope": "2H", "quadrupole_coupling_size_MHz": 0.195, "highest_NQR_line_MHz": 0.148}, "H5": {"Vzz_1e21_V_per_m2": 2.84, "asymmetry": 0.05, "isotope": "2H", "quadrupole_coupling_size_MHz": 0.196, "highest_NQR_line_MHz": 0.15}, "H6": {"Vzz_1e21_V_per_m2": 2.67, "asymmetry": 0.08, "isotope": "2H", "quadrupole_coupling_size_MHz": 0.185, "highest_NQR_line_MHz": 0.143}, "H7": {"Vzz_1e21_V_per_m2": 2.8, "asymmetry": 0.03, "isotope": "2H", "quadrupole_coupling_size_MHz": 0.193, "highest_NQR_line_MHz": 0.146}, "H8": {"Vzz_1e21_V_per_m2": 2.81, "asymmetry": 0.07, "isotope": "2H", "quadrupole_coupling_size_MHz": 0.194, "highest_NQR_line_MHz": 0.149}, "H9": {"Vzz_1e21_V_per_m2": 2.7, "asymmetry": 0.04, "isotope": "2H", "quadrupole_coupling_size_MHz": 0.186, "highest_NQR_line_MHz": 0.142}, "H10": {"Vzz_1e21_V_per_m2": 2.8, "asymmetry": 0.03, "isotope": "2H", "quadrupole_coupling_size_MHz": 0.194, "highest_NQR_line_MHz": 0.147}, "H11": {"Vzz_1e21_V_per_m2": 2.66, "asymmetry": 0.08, "isotope": "2H", "quadrupole_coupling_size_MHz": 0.184, "highest_NQR_line_MHz": 0.142}, "H12": {"Vzz_1e21_V_per_m2": 2.88, "asymmetry": 0.04, "isotope": "2H", "quadrupole_coupling_size_MHz": 0.199, "highest_NQR_line_MHz": 0.151}, "H13": {"Vzz_1e21_V_per_m2": 2.7, "asymmetry": 0.06, "isotope": "2H", "quadrupole_coupling_size_MHz": 0.187, "highest_NQR_line_MHz": 0.143}, "O1": {"Vzz_1e21_V_per_m2": 15.5, "asymmetry": 0.41, "isotope": "17O", "quadrupole_coupling_size_MHz": 9.59, "highest_NQR_line_MHz": 2.79}, "O2": {"Vzz_1e21_V_per_m2": -16.2, "asymmetry": 0.03, "isotope": "17O", "quadrupole_coupling_size_MHz": 10.0, "highest_NQR_line_MHz": 3.0}, "N1": {"Vzz_1e21_V_per_m2": -9.87, "asymmetry": 0.33, "Vzz_axis": "at 58° to its shortest bond (to C)", "isotope": "14N", "quadrupole_coupling_size_MHz": 4.88, "highest_NQR_line_MHz": 4.06}, "N2": {"Vzz_1e21_V_per_m2": -9.62, "asymmetry": 0.32, "Vzz_axis": "at 57° to its shortest bond (to C)", "isotope": "14N", "quadrupole_coupling_size_MHz": 4.76, "highest_NQR_line_MHz": 3.94}, "N3": {"Vzz_1e21_V_per_m2": -5.49, "asymmetry": 0.72, "Vzz_axis": "at 61° to its shortest bond (to C)", "isotope": "14N", "quadrupole_coupling_size_MHz": 2.71, "highest_NQR_line_MHz": 2.53}}}, "ground_state": {"method": "r²SCAN+rVV10", "program": "dft", "energy_above_hull_meV_per_atom": 232, "magnetic_order": "none"}, "notes_on_the_results": {"notes": ["By Löwdin's projections, N1's p orbital along the axis of Vzz holds 1.62 electrons, and the two across it 1.14 each on average; N2's p orbital along the axis of Vzz holds 1.60 electrons, and the two across it 1.15 each on average; N3's p orbital along the axis of Vzz holds 1.53 electrons, and the two across it 1.23 each on average. These counts move charge from anions to cations, so they compare only between sites with like neighbours, and to about 0.03 electron. In our tests such counts followed large changes of a gradient, but not always those of about 10%.", "The remaining notes are on the crystal's structure and ground state.", "Its volume ends 7% smaller than in the measured structure from which it began. The calculation leaves out thermal and zero-point expansion."]}, "run_times": {"this_property": ["r²SCAN+rVV10 single point with electric field gradients (64 atoms, 75 k-points): 40 s on 16 vCPUs (Intel Xeon).", "r²SCAN+rVV10 single point (64 atoms, 75 k-points): 69 s on 16 vCPUs (Intel Xeon).", "Together these used 29 vCPU-minutes."]}}